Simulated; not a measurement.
{"formula": "LaYRh4", "space_group": "F-43m", "property": "optical response and colour of a metal", "method": {"name": "r²SCAN", "program": "dft", "known_error": "In our tests on 21 metals, its reflectance near 633 nm missed the measured one by 4 percentage points in the median, but by 19 to 28 in copper, TiN and AuAl₂, and in an earlier test by 38 in VN."}, "notes": ["The spectrum is that of independent particles, without local fields or spin–orbit coupling. The free electrons' damping isn't calculated, but taken as 0.1 eV. The transitions between bands are smeared by 0.1 eV, and their lifetimes, which would smooth peaks and dips, are left out.", "A reflectance is a flat surface's at normal incidence, and the colour is that of its mirror reflection in daylight. They and ε are means over polarisations. The film is free-standing and has that mean ε, and the sunlight is AM1.5G. The sphere is far smaller than the wavelength, and a value for a range is a mean over photon energy.", "r²SCAN misplaces the f levels of La, so the transitions from or to them are unreliable.", "The lowest plasmon is taken as the first energy at which ε₁ rises through zero with an ε₂ under 2, or under 5 if that zero is sharp. The strongest peak of energy loss can lie far higher. Over 8 eV ε₁ often grazes zero, so the plasmon can be many eV wide, and another zero could have counted. Its energy hasn't been tested against measurement."], "structure": {"cell": {"a": 7.582}, "sites": [["La", "4a", 0, 0, 0], ["Y", "4c", 0.25, 0.25, 0.25], ["Rh", "16e", 0.6247, 0.6247, 0.6247]], "relaxed_in": "r²SCAN", "starting_structure": "a calculated one from the Alexandria database"}, "values": {"unscreened_plasma_energy_of_free_electrons_eV": 3.42, "lowest_plasmon_eV": 10.22, "interband_onset_eV": null, "reflectance_percent": {"450 nm": 56, "550 nm": 59, "633 nm": 69, "650 nm": 68}, "permittivity_at_633_nm": {"ε1": -13, "ε2": 28}, "interband_ε2": {"0.5 eV": 77, "0.75 eV": 71, "1 eV": 56, "1.25 eV": 54, "1.5 eV": 46, "2 eV": 25, "3 eV": 18, "5 eV": 9.2}, "plasmonic_quality_−ε1/ε2_at_633_nm": 0.48, "colour_CIELAB": {"L*": 82, "a*": 7, "b*": 5, "C*": 8}, "sunlight_absorbed_by_an_opaque_piece_percent": 35, "daylight_through_a_10_nm_film_percent": 22, "absorption_of_a_small_sphere_in_water_um2_per_um3": {"400 to 700 nm": 13, "700 to 1350 nm": 3.1}, "mean_interband_ε2_from_800_to_2500_nm": 59}, "ground_state": {"method": "r²SCAN", "program": "dft", "energy_above_hull_meV_per_atom": 28, "magnetic_order": "none"}, "notes_on_the_results": {"notes": ["The mean ε₁ first rises through zero at 0.47 eV, but with an ε₂ of 89 that is too damped to count as a plasmon. The lowest zero that is sharp, or has little loss, is the plasmon at 10.22 eV.", "The mean ε₂ of the transitions between bands is already over 1 at 0.3 eV, the lowest energy that is looked at, so no onset is given. A clear window, in which it stays under 1 just above the plasmon, is looked for only where the plasmon lies under 5 eV.", "The absorption of a small sphere of it in water has no strong, clear peak between 0.5 and 5 eV, but rises to 57 μm² per μm³ by 5 eV. The sphere's plasmon needs ε₁ near −3.5 and a small ε₂."]}, "run_times": {"this_property": ["r²SCAN single point with independent-particle optics (6 atoms, 8×8×8 k-mesh, 116 bands, k·p interpolation between the k-points): 42 s on 4 vCPUs (AMD EPYC)."]}}